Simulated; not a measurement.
{"formula": "RbNa2CeBr6", "space_group": "R3", "property": "magnetic ordering temperature, exchange couplings and magnons", "method": {"name": "r²SCAN+U (U = 1 eV on Ce) fit to collinear orders' energies, with a classical Monte Carlo", "program": "The DFT code and UppASD 6.0.2", "known_error": "Our tests had too few crystals with such spins to give its error."}, "notes": ["These values belong to the calculated collinear order, which may well not be the real one, and another order would have others.", "The couplings are from the energies of collinear orders, with the relaxed crystal held. 10 runs were made, in cells of up to 40 atoms. The k-meshes have 8 to 18 points.", "The remaining notes are on the crystal's structure and ground state.", "In our tests on UO₂, CeO₂ and CeF₃, the gap in r²SCAN+U was about 1 to 3 eV too narrow (against the measured gaps in Chen and Kaltsoyannis, J. Phys. Chem. C 126, 11426, 2022; Lukens et al., Chemical Science, 2023; and Itoh et al., Journal of Luminescence, 2009).", "r²SCAN+U can choose the wrong magnetic order, or give one to a crystal that really has none."], "caution": "Some of these results are doubtful; see the notes after them.", "values": {"curie_temperature_K": null}, "structure": {"cell": {"a": 7.666, "c": 20.79}, "sites": [["Rb", "3a", 0, 0, 0], ["Na", "3a", 0, 0, 0.2031], ["Na", "3a", 0, 0, 0.7169], ["Ce", "3a", 0, 0, 0.5225], ["Br", "9b", 0.0059, 0.3409, 0.7871], ["Br", "9b", 0.0872, 0.7379, 0.2818]], "relaxed_in": "r²SCAN+U (U = 1 eV on Ce)", "starting_structure": "a calculated one from the Alexandria database"}, "ground_state": {"method": "r²SCAN+U", "program": "dft", "energy_above_hull_meV_per_atom": 33, "magnetic_order": "ferromagnetic", "kind_of_order_is_decided_in_this_method": false}, "notes_on_the_results": {"notes": ["The fit is too poor for any of the figures below to be given as a value. Such a misfit comes from couplings of more than two spins, from orbitals that are filled differently in different orders, or from longer couplings than could be fitted.", "They are fitted to E = −Σ J e·e over pairs of unit vectors, so a positive J favours parallel spins. There are 2 couplings, out to 8.2 Å, which take in those of longer bonds. The fit misses the energies by 0.00 meV per spin, where those energies span 0.00 meV per spin. The spins are Ce 1.0 μB, by the orders' net moments. Spin–orbit coupling is left out, and the functional describes the f moments of Ce badly, so what follows may be far from the truth.", "No coupling reaches 0.01 meV, so its spins are as good as free, and there are no values.", "The remaining notes are on the crystal's structure and ground state.", "The magnetic order is undecided, since the lowest states are too close to rank with confidence. The spins lie 7.7 Å or more apart and hardly couple, so they would be paramagnetic at all but the lowest temperatures."]}, "run_times": {"this_property": ["r²SCAN+U single point, 8 runs (spin-polarised): from 37 s (20 atoms, 18 k-points) to 3.9 min (40 atoms, 12 k-points) on 16 vCPUs (Intel Xeon), summing to 14 min.", "r²SCAN+U single point, 2 runs (20 atoms, 16 k-points, spin-polarised): 74 to 85 s each on 4 vCPUs (Intel Xeon).", "Together these used 3.8 vCPU-hours."]}}